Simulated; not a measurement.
{"formula": "Li3Eu2NbN4", "space_group": "C2/c", "property": "electric field gradients and quadrupole couplings", "method": {"name": "r²SCAN", "program": "dft", "known_error": "In our tests on 74 crystals, none a known magnet or with a U, 83 quadrupole couplings lay typically 10% from the measured ones, but small ones can be far off, and in four salts with nearly degenerate d orbitals Fe's Mössbauer splittings were mostly 1.6 to 3 times too large."}, "notes": ["The gradients are for atoms at rest. Vzz is the tensor's principal value of largest size. A coupling is the size of eQVzz/h, for the isotope's tabulated quadrupole moment Q (Stone, IAEA, INDC(NDS)-0833, 2021). A site's number counts its element's sites in the structure's order.", "Spin–orbit coupling is left out, which can move the gradients at and beside Eu. In our tests it moved some heavy elements' by next to nothing, and Bi's in Bi₂Se₃ by over half.", "We haven't compared a gradient at Eu with measurement, so the known error doesn't cover it.", "The gradients are those of the magnetic state, whose order, uneven filling of the orbitals or slight distortion can give a site a gradient or an asymmetry that the structure's symmetry forbids. Where it makes a site's atoms differ, the largest is given. An NQR line leaves out the hyperfine field of that order, which would split it.", "The remaining notes are on the crystal's structure and ground state.", "r²SCAN can make the volume of a compound of divalent Eu 5% too small.", "r²SCAN puts europium's filled 4f states too high, so the real gap may be much wider than r²SCAN's.", "r²SCAN can choose the wrong magnetic order, or give one to a crystal that really has none."], "caution": "The crystal's structure or ground state is in some doubt; see the notes after the results.", "structure": {"cell": {"a": 10.573, "b": 5.542, "c": 10.929, "beta": 120.7}, "sites": [["Li", "4e", 0, 0.1417, 0.25], ["Li", "8f", 0.2019, 0.22, 0.5712], ["Eu", "8f", 0.1387, 0.2753, 0.099], ["Nb", "4e", 0, 0.6599, 0.25], ["N", "8f", 0.1049, 0.1293, 0.6859], ["N", "8f", 0.1244, 0.4457, 0.4071]], "relaxed_in": "r²SCAN", "starting_structure": "a calculated one from the Open Quantum Materials Database"}, "values": {"sites": {"Li1": {"Vzz_1e21_V_per_m2": -0.142, "asymmetry": 0.71, "isotope": "7Li", "quadrupole_coupling_size_MHz": 0.137, "highest_NQR_line_MHz": 0.074}, "Li2": {"Vzz_1e21_V_per_m2": 0.45, "asymmetry": 0.14, "isotope": "7Li", "quadrupole_coupling_size_MHz": 0.439, "highest_NQR_line_MHz": 0.22}, "Eu": {"Vzz_1e21_V_per_m2": 22.6, "asymmetry": 0.53, "isotope": "151Eu", "quadrupole_coupling_size_MHz": 494, "highest_NQR_line_MHz": 141}, "Nb": {"Vzz_1e21_V_per_m2": 5.27, "asymmetry": 0.14, "Vzz_axis": "at 59° to its shortest bond (to N)", "isotope": "93Nb", "quadrupole_coupling_size_MHz": 40.8, "highest_NQR_line_MHz": 6.78}, "N1": {"Vzz_1e21_V_per_m2": -2.65, "asymmetry": 0.3, "isotope": "14N", "quadrupole_coupling_size_MHz": 1.31, "highest_NQR_line_MHz": 1.08}, "N2": {"Vzz_1e21_V_per_m2": -3.08, "asymmetry": 0.66, "isotope": "14N", "quadrupole_coupling_size_MHz": 1.52, "highest_NQR_line_MHz": 1.39}}}, "ground_state": {"method": "r²SCAN", "program": "dft", "energy_above_hull_meV_per_atom": 55, "magnetic_order": "ferromagnetic"}, "notes_on_the_results": {"notes": ["By Löwdin's projections, Nb's d orbitals hold 3.68 electrons, and dxy + dx²−y² − (dxz + dyz)/2 − dz² is +0.03, with z along the axis of Vzz. These counts move charge from anions to cations, so they compare only between sites with like neighbours, and to about 0.03 electron. A positive imbalance makes Vzz more positive, but uneven p orbitals, which aren't counted, often outweigh it.", "The remaining notes are on the crystal's structure and ground state.", "The crystal's relaxation moved far from the starting structure."]}, "run_times": {"this_property": ["r²SCAN single point with electric field gradients (20 atoms, 144 k-points, spin-polarised): 20 s on 16 vCPUs (AMD EPYC).", "r²SCAN single point (20 atoms, 144 k-points, spin-polarised): 93 s on 16 vCPUs (Intel Xeon).", "Together these used 30 vCPU-minutes."]}}